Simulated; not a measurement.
{"formula": "La6In2CO", "space_group": "Fm-3m", "property": "relaxed structure and formation energy", "method": {"name": "r²SCAN", "program": "dft", "known_error": "On alloys and other crystals with few anions or none in our tests, it missed measured formation enthalpies by 0.05 eV per atom and volumes by 1.5% on average. Its competing phases and elements may have used any of our builds. Put on one zero, their energies agreed within 0.13 meV per atom in nine of ten, but about one magnetic run in fifty ended in another state."}, "notes": ["A learned potential took the relaxation's first steps, and DFT finished it. No distortion of lower symmetry was looked for, except any that an order of spins or orbitals brings, so the crystal may be unstable against one.", "The hull is built from a list of measured and predicted phases of these elements, in the same method. Most of those were relaxed by a learned potential and then loosely by DFT, which in a few left the potential's cell as it was.", "The states at the Fermi level are averaged over about 0.1 eV.", "Our list of phases has no other structure of this formula, so none was compared."], "values": {"formation_energy_eV_per_atom": -1.072, "energy_above_hull_meV_per_atom": 0, "cohesive_energy_eV_per_atom": 4.96, "band_gap_eV": 0.0, "states_at_fermi_level_per_eV_per_atom": 0.45, "unenhanced_sommerfeld_coefficient_mJ_per_K2_per_mol_of_atoms": 1.07, "density_g_per_cm3": 6.56, "volume_Å3_per_atom": 27.64, "magnetic_order": "none", "dimensions_of_bonding": 3, "is_polar": false, "nearest_neighbours_Å": {"La–C": 2.57, "La–O": 2.6, "La–In": 3.66}, "neighbours": {"La": "1 C at 2.57 Å, 1 O at 2.60 Å (C–La–O 180°), 8 La (4 at 3.64 and 4 at 3.68 Å) and 4 In at 3.66 Å", "In": "12 La at 3.66 Å [cuboctahedron]", "C": "6 La at 2.57 Å [CLa₆ octahedron]", "O": "6 La at 2.60 Å [OLa₆ octahedron]"}, "lowest_mixture_of_other_formulas": [{"formula": "La3InO", "space_group": "Pm-3m", "share_of_atoms": 0.5, "formation_energy_eV_per_atom": -1.595, "structure_is_by_analogy": true}, {"formula": "La9In3C2", "space_group": "P-3m1", "share_of_atoms": 0.412, "formation_energy_eV_per_atom": -0.479, "structure_is_from": "Alexandria"}, {"formula": "La4C7", "space_group": "P2_1/c", "share_of_atoms": 0.065, "formation_energy_eV_per_atom": -0.325, "structure_is_by_analogy": true}, {"formula": "LaIn", "space_group": "I4/mmm", "share_of_atoms": 0.024, "formation_energy_eV_per_atom": -0.66, "structure_is_from": "our own calculations"}], "energy_above_that_mixture_meV_per_atom": -40}, "structure": {"cell": {"a": 10.34}, "sites": [["La", "24e", 0.2487, 0, 0], ["In", "8c", 0.25, 0.25, 0.25], ["C", "4a", 0, 0, 0], ["O", "4b", 0.5, 0.5, 0.5]], "relaxed_in": "r²SCAN", "before_relaxation": {"source": "a calculated one from the Alexandria database", "space_group": "Fm-3m", "cell": {"a": 10.337}, "sites": [["La", "24e", 0.2484, 0, 0], ["In", "8c", 0.25, 0.25, 0.25], ["C", "4a", 0, 0, 0], ["O", "4b", 0.5, 0.5, 0.5]]}}, "notes_on_the_results": {"notes": ["The formation energy is relative to double hcp La, tetragonal In, graphite and O₂ molecules.", "The relaxed crystal is itself among the listed phases, one from Alexandria.", "No lower state came from starting with parallel spins."]}, "run_times": {"relaxation_and_ground_state": ["The learned potential PET-MAD, first guess at the structure, which DFT may not use (10 atoms): 12 s on 4 vCPUs (AMD EPYC).", "r²SCAN single point, 5 runs (10 atoms): from 8 s (5×5×5 k-mesh, light settings) to 16 s (5×5×5 k-mesh, spin-polarised, light settings) on 4 vCPUs (AMD EPYC), summing to 68 s.", "r²SCAN relaxation (10 atoms, 5×5×5 k-mesh, 4 steps): 15 s on 4 vCPUs (AMD EPYC).", "r²SCAN single point with band energies (10 atoms, 6×6×6 k-mesh, bands at 47 k-points): 19 s on 4 vCPUs (AMD EPYC).", "Together these used 7.6 vCPU-minutes."]}}